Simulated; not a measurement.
{"formula": "TlAgTeCl6", "space_group": "P312", "property": "electric field gradients and quadrupole couplings", "method": {"name": "r²SCAN+rVV10", "program": "dft", "known_error": "In our tests on 74 crystals, 83 quadrupole couplings of various elements lay typically 10% from the measured ones, and within 25% four times in five, though small ones can be far off."}, "notes": ["The gradients are for atoms at rest. Vzz is the tensor's principal value of largest size. A coupling is the size of eQVzz/h, for the isotope's tabulated quadrupole moment Q (Stone, IAEA, INDC(NDS)-0833, 2021).", "Spin–orbit coupling is left out, which can move the gradients at and beside Tl and Te. In our tests it moved some heavy elements' by next to nothing, and Bi's in Bi₂Se₃ by over half.", "We haven't compared a gradient at Tl with measurement, so the known error doesn't cover it.", "The remaining notes are on the crystal's structure and ground state.", "r²SCAN+rVV10 puts Cu's and Ag's filled d levels too high, so such a compound's gap is typically 1 to 2 eV too narrow, and can close.", "With spin–orbit coupling a gap in r²SCAN+rVV10 is usually too narrow, so it needn't be nearer the real one than the gap without."], "structure": {"cell": {"a": 6.925, "c": 6.565}, "sites": [["Tl", "1a", 0, 0, 0], ["Ag", "1d", "1/3", "2/3", 0.5], ["Te", "1f", "2/3", "1/3", 0.5], ["Cl", "6l", 0.3793, 0.0191, 0.7257]], "relaxed_in": "r²SCAN+rVV10", "starting_structure": "a calculated one from the Alexandria database"}, "values": {"sites": {"Tl": {"Vzz_1e21_V_per_m2": -0.79, "asymmetry": 0.0}, "Ag": {"Vzz_1e21_V_per_m2": 1.3, "asymmetry": 0.0}, "Te": {"Vzz_1e21_V_per_m2": 0.182, "asymmetry": 0.0}, "Cl": {"Vzz_1e21_V_per_m2": 15.9, "asymmetry": 0.39, "Vzz_axis": "towards a neighbouring Te", "isotope": "35Cl", "quadrupole_coupling_size_MHz": 31.4, "highest_NQR_line_MHz": 16.1}}}, "ground_state": {"method": "r²SCAN+rVV10", "program": "dft", "energy_above_hull_meV_per_atom": 49, "magnetic_order": "none"}, "notes_on_the_results": {"notes": ["By Löwdin's projections, Cl's p orbital along the axis of Vzz holds 1.61 electrons, and the two across it 1.91 each on average. These counts move charge from anions to cations, so they compare only between sites with like neighbours, and to about 0.03 electron. In our tests such counts followed large changes of a gradient, but not always those of about 10%."]}, "run_times": {"this_property": ["r²SCAN+rVV10 single point with electric field gradients (9 atoms, 150 k-points): 40 s on 4 vCPUs (Intel Xeon).", "r²SCAN+rVV10 single point (9 atoms, 150 k-points): 27 s on 4 vCPUs (Intel Xeon).", "Together these used 4.5 vCPU-minutes."]}}